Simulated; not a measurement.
{"formula": "NbPt8Zn2", "space_group": "C2/m", "property": "orbital make-up of the electronic states", "method": {"name": "r²SCAN, with Löwdin's projections of the states", "program": "our DFT code", "known_error": "In our tests on 61 crystals, our DFT code and VASP agreed within 0.05 eV on a centre and 1 point on a share nine times in ten, but another choice of orbitals often changes a share by 10 to 60% of itself, and typically moves a centre by 0.1 eV, or by 0.3 for an early metal's d and 0.7 for a metal's p."}, "notes": ["Our DFT code projects the states on free atoms' orbitals, made orthogonal by Löwdin's method, and our own script averages over energy, so counts and shares are approximate.", "A shell's centre is the mean energy of the middle 80% of its filled states, over all its element's atoms, and its marks are the means around their 10% and 90% points. Its count includes its share of the bonds, so a formally empty shell has one too.", "In our tests against measurement (in arXiv:1505.05245 and arXiv:2007.11150), r²SCAN put the d states of Zn and Cd 1.6 to 3.2 eV too high.", "Energies are from the Fermi level, and states are counted down to −12 eV, or −17 for Nb 4d and Zn 3d. A shell may have gaps between its marks, so its centre is a mean and needn't be a level. Weight in a distant band can pull a mark far out, and the centre too.", "Densities of states are of both spins, and are converged to about 5%, except beside narrow peaks and in dips. Those at the Fermi level are averaged over about 0.1 eV, so beside a steep edge they take in its tail.", "The rest of the states lies in shells that aren't named, such as most elements' outer s, or in no orbital, as between the atoms. Most metals' empty p shells aren't projected on, so their neighbours' counts and shares take in part of that weight.", "These states are calculated without spin–orbit coupling, which would split Pt 5d."], "values": {"filled_shells": {"Nb 4d": {"electrons_per_atom": 4.0, "centre_eV": -3.59, "lower_mark_eV": -6.3, "upper_mark_eV": -0.6}, "Pt 5d": {"electrons_per_atom": 9.0, "centre_eV": -3.45, "lower_mark_eV": -6.0, "upper_mark_eV": -1.0}, "Zn 3d": {"electrons_per_atom": 10.0, "centre_eV": -7.28, "lower_mark_eV": -7.6, "upper_mark_eV": -6.1}}, "states_at_the_fermi_level_per_eV_per_atom": 0.73, "mean_states_per_eV_per_atom_in_ranges_from_the_fermi_level": {"−1.5 to 0 eV": 0.86, "−0.3 to 0 eV": 0.91, "0 to 0.3 eV": 0.54, "0 to 1.5 eV": 0.43}, "shares_at_the_fermi_level_percent": {"Pt 5d": 73, "Nb 4d": 11, "the rest": 15}, "states_at_the_fermi_level_per_eV_per_atom_of_its_element": {"Nb 4d": 0.91, "Pt 5d": 0.74, "Zn 3d": 0.015}}, "structure": {"cell": {"a": 14.071, "b": 3.967, "c": 6.245, "beta": 107.29}, "sites": [["Nb", "2a", 0, 0, 0], ["Pt", "4i", 0.0979, 0, 0.453], ["Pt", "4i", 0.1822, 0, 0.9255], ["Pt", "4i", 0.3619, 0, 0.8137], ["Pt", "4i", 0.4541, 0, 0.2748], ["Zn", "4i", 0.2778, 0, 0.3623]], "relaxed_in": "r²SCAN", "starting_structure": "a calculated one from the Alexandria database"}, "ground_state": {"method": "r²SCAN", "program": "our DFT code", "energy_above_hull_meV_per_atom": 84, "magnetic_order": "none"}, "notes_on_the_results": {"notes": ["Within 1.5 eV of the Fermi level the density of states, per eV and atom and averaged over about 0.1 eV, is highest (1.12) at the lower end of that range. Within 1.5 eV of the Fermi level it is lowest (0.31) at +1.15 eV."]}, "run_times": {"this_property": ["Our DFT code, r²SCAN single point with density of states (11 atoms, 486 k-points, 3,179-point k-mesh for the density of states): 1.7 min on 16 vCPUs (Intel Xeon)."]}}